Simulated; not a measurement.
{"formula": "MgAu6Zn12", "space_group": "R-3", "property": "relaxed structure and formation energy", "method": {"name": "r²SCAN", "program": "our DFT code", "known_error": "On alloys and other crystals with few anions or none in our tests, it missed measured formation enthalpies by 0.05 eV per atom and volumes by 1.5% on average. Its competing phases and elements may have used any of our builds. Put on one zero, their energies agreed within 0.13 meV per atom in nine of ten, but about one magnetic run in fifty ended in another state."}, "notes": ["A learned potential took the relaxation's first steps, and DFT finished it. No distortion of lower symmetry was looked for, except any that an order of spins or orbitals brings, so the crystal may be unstable against one.", "The values with spin–orbit coupling rest on a further run, with no atom moved. All the others leave it out. In our tests on six compounds, our DFT code and VASP differed by 0.01 eV per atom on average in the coupling's effect on the formation energy.", "The hull is built from a list of measured and predicted phases of these elements, in the same method. Most of those were relaxed by a learned potential and then loosely by DFT, which in a few left the potential's cell as it was.", "In our tests the cohesive energies of 22 transition metals missed by 0.4 eV per atom on average, and a compound carries its elements' errors in proportion.", "The states at the Fermi level are averaged over about 0.1 eV.", "A label such as Zn1 counts that element's sites, in the structure's order.", "The formation energy is relative to hcp Mg, fcc Au and hcp Zn.", "Our list of phases has no other structure of this formula, so none was compared."], "values": {"formation_energy_eV_per_atom": -0.19, "energy_above_hull_meV_per_atom": 46, "cohesive_energy_eV_per_atom": 2.29, "band_gap_eV": 0.0, "states_at_fermi_level_per_eV_per_atom": 0.24, "unenhanced_sommerfeld_coefficient_mJ_per_K2_per_mol_of_atoms": 0.57, "density_g_per_cm3": 10.97, "volume_Å3_per_atom": 15.87, "magnetic_order": "none", "formation_energy_with_spin_orbit_eV_per_atom": -0.203, "band_gap_with_spin_orbit_eV": 0.0, "states_at_fermi_level_with_spin_orbit_per_eV_per_atom": 0.24, "dimensions_of_bonding": 3, "is_polar": false, "nearest_neighbours_Å": {"Au–Zn": 2.61, "Zn–Zn": 2.61, "Mg–Au": 2.75}, "neighbours": {"Mg": "6 Au at 2.75 Å and 6 Zn at 2.83 Å [icosahedron]", "Au": "9 Zn at 2.61 to 3.24 Å, 1 Mg at 2.75 Å and 2 Au at 2.94 Å [distorted icosahedron]", "Zn1": "4 Au at 2.61 to 2.72 Å and 7 Zn at 2.71 to 3.21 Å", "Zn2": "5 Zn (4 at 2.61 to 2.72 and 1 at 3.21 Å), 5 Au at 2.65 to 3.24 Å and 1 Mg at 2.83 Å"}, "lowest_mixture_of_other_formulas": [{"formula": "AuZn3", "space_group": "Pm-3n", "share_of_atoms": 0.702, "formation_energy_eV_per_atom": -0.18, "structure_is_from": "the Materials Project"}, {"formula": "MgAu2Zn", "space_group": "P6_3/mmc", "share_of_atoms": 0.21, "formation_energy_eV_per_atom": -0.431, "structure_is_from": "OQMD"}, {"formula": "Au2Zn3", "space_group": "Cmcm", "share_of_atoms": 0.088, "formation_energy_eV_per_atom": -0.211, "structure_is_from": "Alexandria"}], "energy_above_that_mixture_meV_per_atom": 46}, "structure": {"cell": {"a": 9.376, "c": 11.88}, "sites": [["Mg", "3a", 0, 0, 0], ["Au", "18f", 0.0188, 0.4224, 0.7179], ["Zn", "18f", 0.0551, 0.8422, 0.4143], ["Zn", "18f", 0.0619, 0.1826, 0.7982]], "relaxed_in": "r²SCAN", "before_relaxation": {"source": "a calculated one from the Alexandria database", "space_group": "R-3", "cell": {"a": 9.506, "c": 12.004}, "sites": [["Mg", "3a", 0, 0, 0], ["Au", "18f", 0.0195, 0.4245, 0.7172], ["Zn", "18f", 0.0554, 0.8442, 0.4136], ["Zn", "18f", 0.0571, 0.1824, 0.8]]}}, "notes_on_the_results": {"notes": ["No lower state came from starting with parallel spins."]}, "run_times": {"relaxation_and_ground_state": ["The learned potential PET-MAD, first guess at the structure, which DFT may not use (19 atoms): 14 s on 4 vCPUs (AMD EPYC).", "Our DFT code, r²SCAN single point, 2 runs (19 atoms): 19 s (108 k-points, light settings) and 21 s (32 k-points, spin-polarised) on 4 vCPUs (Intel Xeon).", "Our DFT code, r²SCAN single point, 3 runs (19 atoms): from 12 s (108 k-points, spin-polarised, light settings) to 20 s (324 k-points) on 16 vCPUs (Intel Xeon), summing to 44 s.", "Our DFT code, r²SCAN relaxation (19 atoms, 128 k-points, 6 steps): 14 s on 16 vCPUs (Intel Xeon).", "Our DFT code, r²SCAN single point with band energies (19 atoms, 175 k-points, bands at 136 k-points): 29 s on 16 vCPUs (Intel Xeon).", "Our DFT code, r²SCAN single point with density of states (19 atoms, 54 k-points, 432-point k-mesh for the density of states): 18 s on 16 vCPUs (Intel Xeon).", "Our DFT code, r²SCAN+SOC single point with density of states (19 atoms, 54 k-points, 432-point k-mesh for the density of states): 50 s on 16 vCPUs (Intel Xeon).", "Together these used 45 vCPU-minutes."]}}